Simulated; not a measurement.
{"formula": "CrPa2O7", "space_group": "R-3m", "property": "magnetic ground state among collinear orders", "method": {"name": "r²SCAN", "program": "dft", "known_error": "On oxides and halides that come out as metals without a U in our tests, it told rightly whether a magnet has a net moment or is an antiferromagnet in 25 of 44, and gave moments to 32 of 38 that have no magnetic order. Its competing phases and elements may have used any of our builds. Put on one zero, their energies agreed within 0.13 meV per atom in nine of ten, but about one magnetic run in fifty ended in another state."}, "notes": ["The moments are spins alone, and a site's is that within a sphere whose radius is about 0.4 of its atom's shortest bond.", "A label such as O4 counts that element's sites, in the structure's order.", "The values with spin–orbit coupling rest on a further run, with no atom moved and the spins started along c. All the others leave it out.", "The polarisation is averaged over about 0.1 eV.", "Few compounds of Pa have been made, so a missing competing phase is likelier than usual.", "Without a U, r²SCAN can turn an insulating oxide or halide with moments into a metal.", "r²SCAN can give a metal moments that are too large, or that the real one lacks, and can choose the wrong order."], "caution": "Some of these results are doubtful; see the notes after them.", "values": {"magnetic_order": "ferromagnetic", "kind_of_order_is_decided_in_this_method": false, "net_moment_μB_per_formula_unit": 2.0, "magnetisation_T": 0.19, "site_moments_μB": {"Cr": 2.09, "O4": -0.3}, "spin_polarisation_at_fermi_level_percent": 100, "whole_band_gap_of_the_insulating_spin_eV": 2.95, "with_spin_orbit": {"sizes_of_spin_moments_μB": {"Cr": 2.09, "O": {"from": 0.0, "to": 0.3}}, "net_spin_moment_μB_per_formula_unit": 2.0}, "without_it_on_the_same_k_points": {"sizes_of_spin_moments_μB": {"Cr": 2.09, "O": {"from": 0.0, "to": 0.29}}, "net_spin_moment_μB_per_formula_unit": 2.0}, "list_of_orders": [{"order": "parallel spins", "energy_meV_per_magnetic_atom": 0}, {"order": "spins opposed in none of the Cr–Cr pairs at 3.78 Å, none at 6.55 Å and all at 10.02 Å", "energy_meV_per_magnetic_atom": 0.2}, {"order": "spins opposed in 1/3 of the Cr–Cr pairs at 3.78 Å, 2/3 at 6.55 Å and 1/6 at 10.02 Å", "energy_meV_per_magnetic_atom": 29}, {"order": "spins opposed in 2/3 of the Cr–Cr pairs at 3.78 Å, 1/3 at 6.55 Å and 2/3 at 10.02 Å", "energy_meV_per_magnetic_atom": 43}]}, "structure": {"cell": {"a": 3.784, "c": 29.324}, "sites": [["Cr", "3a", 0, 0, 0], ["Pa", "6c", 0, 0, 0.4286], ["O", "3b", 0, 0, 0.5], ["O", "6c", 0, 0, 0.0658], ["O", "6c", 0, 0, 0.2233], ["O", "6c", 0, 0, 0.3479]], "relaxed_in": "r²SCAN", "starting_structure": "a calculated one from the Alexandria database"}, "ground_state": {"method": "r²SCAN", "program": "dft", "energy_above_hull_meV_per_atom": 220}, "notes_on_the_results": {"notes": ["By their coarse meshes of k-points, the list's energies can be several meV off.", "The magnetic order is undecided, since the lowest states are too close to rank with confidence. One of them has opposed spins and no net moment, and the values are for another.", "This is the lowest state found from ten collinear starts. The list's distances and energies, per Cr, are from rougher runs with fewer k-points, on the structure relaxed from parallel spins. With the full k-points, and relaxed only where that promised a gain, the best other state lies 0.1 meV per Cr higher. The list leaves out further states, from +44 up.", "The Cr ions lie on a symmetry axis and, by a rough count from the net moment, may have their d level partly filled, and no run started from a Jahn–Teller distortion that alternates from ion to ion. So r²SCAN could have missed a gap that needs such a distortion, or an order of the orbitals or charges.", "It is a half-metal, with its gap in the minority spin."]}}